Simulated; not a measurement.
{"formula": "Rb2CaHgF6", "space_group": "Fm-3m", "property": "Bader charges", "method": {"name": "r²SCAN, with Bader's analysis of the density", "program": "our DFT code", "known_error": "In our tests on over 100 crystals, our DFT code's and VASP's mean charges of an element differed by 0.01 e in the median, and by about 0.3 e at most, in perchlorates, where our DFT code's match a calculation with all the electrons."}, "notes": ["A Bader charge is not an oxidation state: in a salt it's usually smaller, and in an alloy it also counts how the atoms share the space.", "Our own script averages the atoms' charges, and gives any maximum of the density on a bond between two like atoms of a non-metal or metalloid to those atoms.", "The values leave out spin–orbit coupling.", "The remaining notes are on the crystal's structure and ground state.", "The gap of a halide in r²SCAN is typically 25 to 35% too narrow, by our tests.", "With spin–orbit coupling a gap in r²SCAN is usually too narrow, so it needn't be nearer the real one than the gap without."], "values": {"mean_charges_e": {"Rb": 0.91, "Ca": 1.66, "Hg": 1.32, "F": -0.8}, "mean_basin_volumes_Å3": {"Rb": 26.8, "Ca": 11.2, "Hg": 17.5, "F": 16.6}}, "structure": {"cell": {"a": 8.989}, "sites": [["Rb", "8c", 0.25, 0.25, 0.25], ["Ca", "4a", 0, 0, 0], ["Hg", "4b", 0.5, 0.5, 0.5], ["F", "24e", 0.2461, 0, 0]], "relaxed_in": "r²SCAN", "starting_structure": "a calculated one from the Alexandria database"}, "ground_state": {"method": "r²SCAN", "program": "our DFT code", "energy_above_hull_meV_per_atom": 8, "magnetic_order": "none"}, "run_times": {"this_property": ["Our DFT code, r²SCAN single point with Bader charges (10 atoms, 6×6×6 k-mesh): 7 s on 4 vCPUs (Intel Xeon)."]}}